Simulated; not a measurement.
{"material": "amorphous SiO₂/largely crystalline HfO₂ with an oxide layer of 75% Ba and 25% V", "family": "dipole layers between amorphous silica and largely crystalline hafnia", "design": {"dopant": "V", "codopant": "Ba", "share": 75}, "added_cations_1e14_per_cm2": {"Ba": 5.44, "V": 1.81}, "method": "Learned potentials made this structure. NEP89 quenched the two films, and PET-MAD relaxed them, and then, with every mass set to 25 u, melted the middle of the stack at 5000 K, held it at 3200 K for 4.5 ps, cooled it to 1400 K in 9 ps and then to 100 K, and relaxed it. r²SCAN at 500 eV (PAW, Γ point, dipole correction) then relaxed it for up to 12 steps, towards 0.12 eV/Å. Atoms tagged 0 stayed where the potentials put them, and those tagged 2 moved as one body. The undoped stacks' and crystalline oxides' values were calculated beforehand in the DFT code, with the same PAW files. A threshold shift is the vacuum step of a blank, which is the same stack with a layer of HfO₂, less this stack's.", "check_against_measurements": "This method missed its check: for six elements, differences between mean shifts were 0.32 V off, where 0.25 was allowed and predicting no change gives 0.44. That supports a large change's direction, and not its size. The other quantities are unchecked. No measured shift was compared for Ba. No measured shift was compared for V.", "limits": "There is no silicon channel, gate metal or fixed charge, and the layer was put at the interface by hand. The potentials have no explicit long-range electrostatics. PET-MAD's energies favour large dipoles more than r²SCAN's do, so it probably exaggerates differences between layers. The slab's free faces can set its gap. The melt's height is fixed by an assumed volume for each oxide, which the added thickness mostly repeats.", "note": "This is one small glass. Its step scatters from glass to glass by 0.6 to 1.2 V, depending on the layer, so only the mean of many is a prediction. A state's shares are as the DFT code divides it among the atoms, and another division would give other shares.", "zero_of_the_shifts": "The blank only adds HfO₂ to HfO₂, which should shift nothing, yet its vacuum step lies 0.26 ± 0.05 V from that of the stack with no layer, for an unknown cause. So the zero of these shifts is unsure by about that much, and those from the blank were mostly more negative than the measured ones.", "threshold_shift_of_all_cells_V": {"mean": -1.229, "standard_error": 0.091, "cells": 128, "mean_from_the_stack_with_no_layer": -0.965}, "r2SCAN": {"vacuum_step_hafnia_less_silica_eV": -1.007, "slab_gap_eV": 2.775, "highest_filled_state_shares": {"Si": 0.0, "O": 0.96, "Hf": 0.04, "Ba": 0.0, "V": 0.0}, "lowest_empty_state_shares": {"Si": 0.01, "O": 0.29, "Hf": 0.02, "Ba": 0.01, "V": 0.68}, "threshold_shift_V": -0.397, "largest_force_left_eV_per_angstrom": 0.117, "dopants": {"Ba": {"effective_coordination_number": 5.85, "oxygen_bond_angstrom": 2.735, "share_of_its_oxygens_on_Si": 0.38, "share_of_its_oxygens_on_Hf": 0.55}, "V": {"effective_coordination_number": 3.85, "oxygen_bond_angstrom": 1.701, "share_of_its_oxygens_on_Si": 0.12, "share_of_its_oxygens_on_Hf": 0.38}}, "Si_O_Si_bridges": 43, "oxygens_on_one_Si": 10, "O_O_bonds": 0}, "structure_from_the_learned_potentials": {"cell_angstrom": [10.5, 10.5, 30.0], "elements": "Si O Si O O Si Si O Si O O O O Si O Si O O O O Si O Si O O Si Si Si O O O O Si O O Si O O O Si O O O Si O Si O O O O O O O Si Si O O O O O O O Si Si Si O Si O O Si O O O Hf O O O Hf Hf O Hf O O O O O O O O O O Hf O O O Hf O O O Hf O O O O O Hf O O O Hf O Hf O Hf Hf O Hf O O O O O Hf Hf O Hf Hf O O O Hf O Hf Hf O O Hf O O O Hf O Hf Hf O Ba Ba O Ba O O Ba O O V O O V O O O Ba Ba", "tags": "0000110001101111111110100001111010101101010011010100110011100000000011001221112122121221222111111121221122212212212212111222111122122112212221111111111111111111111", "positions_angstrom": [[4.75, 7.036, 8.796], [2.42, 5.132, 6.05], [0.911, 1.338, 6.315], [9.968, 1.146, 5.546], [8.011, 10.316, 12.099], [7.378, 5.68, 9.504], [4.015, 5.354, 6.427], [6.361, 6.863, 9.006], [9.177, 10.267, 5.979], [0.076, 8.465, 10.208], [5.036, 1.36, 12.247], [8.077, 5.046, 8.148], [5.124, 2.69, 19.613], [4.034, 0.947, 11.096], [6.742, 4.657, 10.53], [0.616, 8.514, 11.778], [2.282, 4.342, 10.712], [10.23, 6.998, 15.618], [4.48, 1.008, 9.54], [2.36, 8.598, 9.302], [1.246, 4.61, 9.509], [4.184, 5.686, 8.036], [3.168, 8.432, 10.681], [8.884, 2.545, 8.26], [4.571, 6.675, 5.639], [6.017, 2.934, 6.402], [1.333, 4.062, 6.643], [8.263, 0.987, 10.978], [2.157, 7.847, 11.816], [3.045, 3.509, 18.449], [3.725, 9.819, 11.291], [9.097, 10.41, 7.619], [9.729, 3.679, 11.597], [2.568, 8.235, 5.658], [2.618, 1.773, 11.314], [8.727, 3.839, 7.287], [3.969, 6.103, 17.403], [7.02, 1.12, 9.958], [7.56, 3.459, 6.198], [8.87, 6.597, 11.869], [10.188, 4.301, 6.65], [8.652, 2.429, 11.746], [1.618, 2.688, 5.809], [0.97, 7.788, 9.011], [1.07, 6.189, 9.214], [7.761, 9.128, 13.238], [4.386, 8.223, 7.735], [2.424, 1.31, 15.049], [6.209, 0.022, 7.654], [9.592, 0.743, 10.063], [0.701, 8.116, 7.476], [10.209, 9.089, 5.458], [10.302, 4.04, 10.111], [2.256, 3.237, 11.928], [6.171, 10.5, 6.024], [0.667, 1.459, 7.914], [8.58, 6.534, 10.3], [3.135, 3.813, 13.107], [4.277, 7.326, 10.325], [5.818, 1.536, 5.563], [7.659, 10.104, 5.448], [1.819, 3.884, 8.165], [4.148, 8.184, 6.113], [5.887, 1.155, 8.764], [1.2, 8.951, 6.172], [4.926, 4.071, 6.01], [9.696, 1.158, 8.504], [5.078, 9.391, 5.523], [9.068, 4.996, 12.367], [1.606, 4.128, 17.927], [1.77, 10.483, 6.184], [5.759, 2.565, 7.973], [1.68, 7.435, 20.714], [4.283, 2.494, 24.127], [0.283, 9.497, 22.539], [6.9, 4.247, 20.911], [7.865, 0.763, 16.2], [3.062, 6.942, 19.25], [6.949, 7.744, 23.024], [1.383, 5.638, 18.546], [4.286, 5.992, 24.126], [3.14, 0.744, 24.549], [4.543, 8.232, 19.467], [5.582, 7.742, 24.497], [6.147, 9.92, 18.358], [0.285, 5.996, 22.539], [5.533, 9.496, 22.54], [0.076, 9.629, 16.517], [0.33, 4.243, 24.494], [8.059, 2.494, 22.736], [8.061, 5.994, 22.734], [0.018, 2.707, 20.415], [6.726, 5.788, 18.598], [8.094, 8.326, 16.679], [4.151, 5.459, 19.919], [6.664, 2.381, 16.361], [4.119, 0.136, 20.068], [7.774, 7.591, 12.616], [8.389, 4.244, 24.547], [7.707, 6.029, 20.267], [5.53, 2.495, 22.54], [3.141, 7.745, 24.548], [1.508, 1.196, 20.672], [9.398, 7.013, 19.74], [0.28, 2.493, 22.536], [9.535, 2.493, 24.123], [3.139, 4.244, 24.552], [7.18, 3.157, 18.129], [5.581, 4.243, 24.496], [9.538, 9.493, 24.127], [6.778, 0.678, 20.91], [9.534, 5.993, 24.124], [0.333, 0.745, 24.496], [3.3, 2.302, 16.432], [1.698, 4.244, 23.023], [2.811, 9.495, 22.737], [6.637, 9.771, 16.359], [5.534, 5.993, 22.539], [2.345, 8.63, 18.193], [6.966, 7.82, 20.888], [1.511, 4.165, 20.913], [8.392, 0.746, 24.551], [4.285, 9.494, 24.126], [6.948, 0.744, 23.025], [0.481, 3.13, 18.486], [5.872, 9.466, 20.394], [5.106, 4.487, 18.537], [4.706, 8.753, 16.418], [2.808, 2.495, 22.738], [2.812, 5.993, 22.737], [3.267, 1.903, 19.872], [5.581, 0.746, 24.498], [1.698, 0.743, 23.022], [0.381, 5.842, 20.433], [4.926, 3.549, 16.593], [8.06, 9.494, 22.743], [1.7, 7.744, 23.022], [9.072, 9.246, 14.237], [8.391, 7.741, 24.55], [0.332, 7.745, 24.495], [6.947, 4.244, 23.022], [9.355, 4.476, 20.4], [3.924, 9.752, 18.127], [7.185, 2.458, 20.055], [3.438, 7.088, 14.732], [5.896, 3.825, 12.707], [1.505, 5.626, 14.095], [0.607, 3.232, 12.437], [3.793, 9.964, 13.984], [6.508, 9.387, 14.221], [5.951, 6.406, 15.462], [8.191, 5.511, 16.488], [10.289, 7.216, 12.396], [1.806, 3.901, 16.324], [4.522, 7.004, 16.0], [9.014, 1.58, 19.914], [7.424, 3.493, 15.017], [9.582, 8.539, 15.794], [5.11, 0.912, 16.169], [0.662, 9.846, 12.606], [2.925, 1.05, 18.01], [10.463, 1.078, 14.37], [0.084, 9.519, 19.565]]}, "structure_after_r2SCAN": {"cell_angstrom": [10.5, 10.5, 30.0], "elements": "Si O Si O O Si Si O Si O O O O Si O Si O O O O Si O Si O O Si Si Si O O O O Si O O Si O O O Si O O O Si O Si O O O O O O O Si Si O O O O O O O Si Si Si O Si O O Si O O O Hf O O O Hf Hf O Hf O O O O O O O O O O Hf O O O Hf O O O Hf O O O O O Hf O O O Hf O Hf O Hf Hf O Hf O O O O O Hf Hf O Hf Hf O O O Hf O Hf Hf O O Hf O O O Hf O Hf Hf O Ba Ba O Ba O O Ba O O V O O V O O O Ba Ba", "tags": "0000110001101111111110100001111010101101010011010100110011100000000011001221112122121221222111111121221122212212212212111222111122122112212221111111111111111111111", "positions_angstrom": [[4.75, 7.036, 8.796], [2.42, 5.132, 6.05], [0.911, 1.338, 6.315], [9.968, 1.146, 5.546], [7.967, 10.245, 12.008], [7.383, 5.678, 9.486], [4.015, 5.354, 6.427], [6.361, 6.863, 9.006], [9.177, 10.267, 5.979], [0.047, 8.459, 10.178], [5.013, 1.395, 12.215], [8.077, 5.046, 8.148], [4.89, 2.461, 19.214], [4.029, 0.935, 11.075], [6.763, 4.667, 10.524], [0.565, 8.491, 11.748], [2.257, 4.287, 10.737], [10.144, 6.87, 15.509], [4.476, 1.001, 9.52], [2.342, 8.632, 9.284], [1.248, 4.596, 9.516], [4.184, 5.686, 8.036], [3.151, 8.435, 10.65], [8.884, 2.545, 8.26], [4.571, 6.675, 5.639], [6.017, 2.934, 6.402], [1.333, 4.062, 6.643], [8.251, 0.951, 10.944], [2.126, 7.871, 11.782], [2.801, 3.306, 18.092], [3.765, 9.795, 11.246], [9.097, 10.41, 7.619], [9.705, 3.622, 11.552], [2.568, 8.235, 5.658], [2.576, 1.698, 11.261], [8.727, 3.839, 7.287], [3.769, 5.877, 17.018], [7.024, 1.117, 9.927], [7.56, 3.459, 6.198], [8.855, 6.526, 11.806], [10.188, 4.301, 6.65], [8.629, 2.382, 11.717], [1.618, 2.688, 5.809], [0.97, 7.788, 9.011], [1.11, 6.188, 9.241], [7.652, 9.026, 13.084], [4.386, 8.223, 7.735], [2.202, 1.122, 14.783], [6.209, 0.022, 7.654], [9.598, 0.729, 10.055], [0.701, 8.116, 7.476], [10.209, 9.089, 5.458], [10.292, 4.022, 10.084], [2.207, 3.134, 11.918], [6.171, 10.5, 6.024], [0.667, 1.459, 7.914], [8.632, 6.49, 10.231], [3.066, 3.681, 13.123], [4.237, 7.303, 10.31], [5.818, 1.536, 5.563], [7.659, 10.104, 5.448], [1.819, 3.884, 8.165], [4.148, 8.184, 6.113], [5.887, 1.155, 8.764], [1.2, 8.951, 6.172], [4.926, 4.071, 6.01], [9.696, 1.158, 8.504], [5.078, 9.391, 5.523], [9.078, 4.944, 12.334], [1.359, 3.911, 17.58], [1.77, 10.483, 6.184], [5.759, 2.565, 7.973], [1.424, 7.222, 20.315], [4.0, 2.276, 23.756], [0.0, 9.28, 22.168], [6.612, 4.042, 20.532], [7.682, 0.585, 15.949], [2.814, 6.76, 18.838], [6.666, 7.526, 22.653], [1.134, 5.43, 18.167], [4.003, 5.775, 23.755], [2.857, 0.527, 24.178], [4.284, 8.044, 19.123], [5.299, 7.525, 24.125], [5.954, 9.725, 18.07], [0.002, 5.778, 22.167], [5.251, 9.279, 22.169], [-0.138, 9.514, 16.405], [0.048, 4.026, 24.122], [7.776, 2.276, 22.364], [7.779, 5.777, 22.362], [-0.248, 2.483, 20.056], [6.5, 5.59, 18.246], [7.924, 8.132, 16.482], [3.891, 5.28, 19.541], [6.468, 2.191, 16.067], [3.876, -0.061, 19.722], [7.7, 7.489, 12.478], [8.107, 4.027, 24.175], [7.459, 5.815, 19.929], [5.248, 2.278, 22.169], [2.859, 7.527, 24.177], [1.245, 0.982, 20.305], [9.146, 6.749, 19.324], [-0.003, 2.275, 22.165], [9.252, 2.275, 23.752], [2.856, 4.027, 24.18], [6.992, 2.958, 17.811], [5.298, 4.026, 24.125], [9.255, 9.276, 23.756], [6.52, 0.46, 20.56], [9.252, 5.775, 23.753], [0.05, 0.528, 24.124], [3.111, 2.114, 16.121], [1.415, 4.027, 22.652], [2.529, 9.278, 22.365], [6.484, 9.574, 16.114], [5.251, 5.776, 22.168], [2.174, 8.424, 17.731], [6.721, 7.6, 20.529], [1.256, 3.942, 20.533], [8.109, 0.528, 24.18], [4.003, 9.277, 23.754], [6.665, 0.527, 22.654], [0.205, 2.936, 18.12], [5.615, 9.243, 20.064], [4.885, 4.299, 18.206], [4.611, 8.486, 16.135], [2.526, 2.278, 22.367], [2.53, 5.776, 22.365], [3.025, 1.698, 19.537], [5.299, 0.528, 24.127], [1.415, 0.526, 22.65], [0.136, 5.62, 20.062], [4.745, 3.363, 16.241], [7.777, 9.277, 22.372], [1.417, 7.527, 22.651], [8.936, 9.112, 14.113], [8.108, 7.524, 24.179], [0.05, 7.528, 24.124], [6.665, 4.027, 22.651], [9.099, 4.245, 20.078], [3.733, 9.583, 17.771], [6.931, 2.236, 19.73], [3.448, 6.882, 14.349], [5.782, 3.892, 12.68], [1.382, 5.516, 13.992], [0.561, 3.146, 12.394], [3.535, 9.727, 13.859], [6.347, 9.241, 13.993], [5.896, 6.111, 15.182], [8.153, 5.266, 16.306], [10.254, 7.176, 12.344], [1.547, 3.686, 15.981], [4.462, 6.757, 15.667], [8.759, 1.353, 19.552], [7.376, 3.283, 14.801], [9.433, 8.385, 15.654], [4.877, 0.678, 15.95], [0.579, 9.805, 12.596], [2.683, 0.853, 17.686], [10.197, 1.025, 14.32], [-0.132, 9.319, 19.224]]}, "run_times": ["melt and quench of 2 cells with the learned potential PET-MAD, 64 runs (163 atoms): 2,195 to 5,053 s each on 4 vCPUs (AMD EPYC, Intel Xeon).", "r²SCAN relaxation, 128 runs (163 atoms): 127 to 901 s each on 16 vCPUs (AMD EPYC, Intel Xeon).", "HSE06 single point, 4 runs (163 atoms): 440 to 866 s each on 16 vCPUs (AMD EPYC, Intel Xeon)."]}